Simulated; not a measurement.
{"material": "Cr₃Si on AlAs(110)", "family": "semiconductors under one contact", "design": {"semiconductor": "AlAs", "face": "(110)", "contact": "Cr3Si"}, "name": "Cr₃Si on AlAs(110)", "semiconductor": "AlAs", "semiconductor_face": "(110)", "contact": "Cr3Si", "contact_structure": "A15", "contact_space_group": "Pm-3n", "spin": "none, so any magnetic order is left out", "terminating_element": null, "segregated_element": null, "method": "Periodic cells of alternating semiconductor and contact, each with two interfaces and its own orientation of the contact, which takes the strain. The learned potential PET-MAD chose each cell's endings and arrangement. Our DFT code then relaxed all but the semiconductor's middle in r²SCAN (PAW, 480 eV). A barrier joins r²SCAN's Fermi level to the bulk's HSE06 band edges through the electrostatic potential in that middle, with spin–orbit coupling in the valence edge. It and the interface energy are means of the cell's two interfaces. The interface energy is against the bulk semiconductor and the strained contact, whose strain energy is the learned potential's, at the chemical potentials given, which are in the middle of any range that is left free, and against the pure element for any added atoms. That with no reservoir has each cell at the potentials that favour it least, of those that the two crystals allow. A relaxation has settled once its forces are under 0.12 eV/Å and the next step promises under 0.03 eV, or once they are under 0.35 eV/Å and two steps have gained under 0.03 eV.", "check_against_measurements": {"summary": "The calculated electron barriers were compared with 84 published values, for cleanly laid metals and a few silicides on 16 semiconductors, and their difference between two semiconductors under one contact was 0.42 eV off (root mean square), or 0.38 eV without two partly finished cases. Diamond, SiC, GaN and ZnO were then set aside, as their barriers had been 0.6 to 1.2 eV off in separate checks of changing the contact, and on the other eleven it was 0.30 eV off, against 0.58 eV for predicting none, with barriers that were 0.16 eV too low on average, and nearly 0.4 eV on ZnS, ZnTe and CdTe. The difference between two contacts on one III–V crystal was worse than predicting none, and so was that between two nitrides or other such compounds on Si or Ge. On Ge, counting a later comparison, six of the seven contacts that were calculated under 0.35 eV measure 0.49 to 0.60. The ordered alloys, InAs, GaSb, AlSb, AlP, BP, BAs, BeTe, CdSe, the polar faces of CdS, compound contacts on any of these but Si and Ge, hole barriers, interface energies and the effect of changing the face are unchecked.", "properties": {"electron barrier": {"bar": "missed, with an error in a change of 0.42 eV, against a bar of 0.40 and 1.50 for predicting no change, once two partly finished cases are counted", "least_change_taken_as_resolved": "0.45 eV"}}, "failed": {"a barrier's change between two contacts on one III–V crystal": "an error in a change of 0.22 eV, against a bar of 0.40 and 0.17 for predicting no change", "a barrier's change between two nitrides or other such compounds on Si or Ge": "an error in a change of 0.36 eV, against a bar of 0.40 and 0.26 for predicting no change"}}, "notes": ["arsenic's chemical potential is against its layers as r²SCAN relaxed them, which lie much further apart than in grey arsenic", "every interface is clean and at 0 K; the search lets the outer 3 to 4 Å of each crystal mix, which for a reactive metal can take up most or all of the contact, as that may be only 11 Å thick", "the search is short and can miss the lowest arrangement, and the barriers have no image lowering or band bending", "the k-mesh is shifted to leave out the zone's centre, so states at a band's very edge aren't sampled; a negative barrier means that the Fermi level lies in the band, and its size is rough", "VASP supplied the band edges' small steps from the k-mesh to the true extrema, and the spin–orbit shift"], "electron_barrier_eV": 0.76, "hole_barrier_eV": 1.24, "hse06_band_gap_eV": 1.99, "interface_energy_J_per_m2": 2.26, "interface_energy_with_no_reservoir_J_per_m2": 2.52, "values_are": "means over the cells", "cells_without_a_result": 0, "barrier_standard_error_eV": 0.1, "barrier_standard_error_is": "from the 0.14 eV by which such a contact's cells usually scatter", "chemical_potentials_against_the_elements_eV": {"Al": -0.63, "As": -0.63, "Cr": -0.23, "Si": -0.7}, "cells": [{"contact_face": "(110)", "contact_strains_percent": [3.5, 3.5], "area_angstrom2": 91.1, "formula": "Al52As52Cr88Si24", "electron_barrier_eV": 0.81, "hole_barrier_eV": 1.18, "interface_energy_J_per_m2": 2.17, "k_mesh": [4, 2, 1], "largest_force_eV_per_angstrom": 0.105, "relaxation_settled": true, "thickest_mixed_layer_angstrom": 0.0, "contact_atoms": 112, "contact_atoms_over_3.6_angstrom_from_the_semiconductors": 76, "structure_from_the_learned_potential": {"lattice_angstrom": [[8.028, 0.0, 0.0], [0.0, 11.353, 0.0], [2.961, -4.202, 40.314]], "species": ["Cr", "Cr", "Cr", "Cr", "Cr", "Cr", "Si", "Si", "Si", "Si", "Si", "Si", "Cr", "Cr", "Cr", "Cr", "Cr", "Cr", "Cr", "Cr", "Cr", "Cr", "Cr", "Cr", "Cr", "Cr", "Cr", "Cr", "Cr", "Cr", "As", "As", "Al", "Al", "Al", "Al", "As", "As", "As", "As", "As", "Al", "Al", "As", "Al", "Al", "Al", "Al", "Al", "Al", "As", "As", "As", "As", "Al", "As", "Al", "As", "Al", "As", "Al", "As", "Al", "As", "Al", "As", "Al", "As", "Al", "As", "Al", "As", "Al", "As", "Al", "As", "Al", "As", "Al", "As", "Al", "As", "Al", "As", "Al", "As", "Al", "As", "Al", "As", "Al", "As", "Al", "As", "Al", "As", "Al", "As", "Al", "As", "Al", "As", "Al", "As", "Al", "As", "Al", "As", "Al", "As", "As", "As", "As", "Al", "As", "Al", "Al", "Al", "Al", "Al", "Al", "Al", "As", "As", "As", "As", "As", "Al", "Al", "As", "As", "As", "Al", "Al", "Cr", "Cr", "Cr", "Cr", "Cr", "Cr", "Cr", "Cr", "Cr", "Cr", "Cr", "Cr", "Cr", "Cr", "Cr", "Cr", "Si", "Si", "Si", "Si", "Si", "Si", "Cr", "Cr", "Cr", "Cr", "Cr", "Cr", "Cr", "Cr", "Cr", "Cr", "Cr", "Cr", "Cr", "Cr", "Cr", "Cr", "Cr", "Cr", "Si", "Si", "Si", "Si", "Si", "Si", "Cr", "Cr", "Cr", "Cr", "Cr", "Cr", "Cr", "Cr", "Cr", "Cr", "Cr", "Cr", "Cr", "Cr", "Cr", "Cr", "Cr", "Cr", "Si", "Si", "Si", "Si", "Si", "Si", "Cr", "Cr", "Cr", "Cr", "Cr", "Cr", "Cr", "Cr", "Cr", "Cr", "Cr", "Cr"], "cartesian_positions_angstrom": [[3.567, 1.402, -16.43], [3.512, 4.196, -16.41], [6.202, 0.418, -16.405], [0.866, 5.178, -16.395], [6.244, 8.955, -16.365], [0.831, 7.991, -16.364], [4.204, 10.334, -15.717], [2.857, 6.591, -15.657], [5.573, 2.811, -15.666], [6.84, 6.588, -15.626], [1.532, 2.797, -15.623], [0.2, 10.376, -15.596], [7.48, 4.184, -14.806], [2.214, 0.412, -14.811], [2.22, 8.966, -14.781], [4.917, 5.219, -14.772], [7.642, 1.42, -14.753], [4.798, 7.957, -14.705], [4.879, 0.905, -14.245], [3.577, 2.822, -14.169], [0.816, 6.574, -14.16], [2.205, 4.686, -14.122], [6.166, 10.382, -14.109], [7.559, 8.419, -14.088], [3.464, 6.86, -13.382], [0.894, 10.946, -13.362], [3.67, 10.003, -13.425], [6.134, 3.318, -13.355], [0.86, 2.305, -13.302], [6.221, 6.05, -13.312], [0.218, 4.627, -12.464], [4.148, 4.567, -12.425], [3.001, 1.013, -12.41], [6.706, 0.998, -12.409], [1.55, 8.41, -12.333], [5.427, 8.394, -12.232], [7.409, 9.825, -11.847], [3.352, 9.917, -11.225], [1.952, 7.081, -10.182], [5.94, 7.06, -10.129], [1.929, 1.559, -10.12], [7.986, 5.67, -10.17], [3.962, 5.636, -10.131], [6.002, 1.46, -10.031], [8.011, 11.373, -9.897], [3.95, 11.563, -9.566], [2.025, 8.442, -8.073], [6.055, 8.461, -8.057], [1.994, 2.889, -8.021], [6.045, 2.892, -8.017], [-0.006, 4.312, -8.097], [4.004, 4.271, -8.078], [0.035, 9.869, -7.998], [4.037, 9.843, -7.878], [0.0, 0.0, -6.021], [6.021, 7.095, -6.021], [0.0, 5.676, -6.021], [6.021, 1.419, -6.021], [4.014, 0.0, -6.021], [2.007, 7.095, -6.021], [4.014, 5.676, -6.021], [2.007, 1.419, -6.021], [2.007, 2.838, -4.014], [0.0, 9.934, -4.014], [2.007, 8.514, -4.014], [0.0, 4.257, -4.014], [6.021, 2.838, -4.014], [4.014, 9.934, -4.014], [6.021, 8.514, -4.014], [4.014, 4.257, -4.014], [4.014, 5.676, -2.007], [2.007, 1.419, -2.007], [4.014, 0.0, -2.007], [2.007, 7.095, -2.007], [8.028, 5.676, -2.007], [6.021, 1.419, -2.007], [8.028, 0.0, -2.007], [6.021, 7.095, -2.007], [6.021, 8.514, 0.0], [4.014, 4.257, 0.0], [6.021, 2.838, 0.0], [4.014, 9.934, 0.0], [2.007, 8.514, 0.0], [0.0, 4.257, 0.0], [2.007, 2.838, 0.0], [0.0, 9.934, 0.0], [0.0, 0.0, 2.007], [6.021, 7.095, 2.007], [0.0, 5.676, 2.007], [6.021, 1.419, 2.007], [4.014, 0.0, 2.007], [2.007, 7.095, 2.007], [4.014, 5.676, 2.007], [2.007, 1.419, 2.007], [2.007, 2.838, 4.014], [0.0, 9.934, 4.014], [2.007, 8.514, 4.014], [0.0, 4.257, 4.014], [6.021, 2.838, 4.014], [4.014, 9.934, 4.014], [6.021, 8.514, 4.014], [4.014, 4.257, 4.014], [4.014, 5.676, 6.021], [2.007, 1.419, 6.021], [4.014, 0.0, 6.021], [2.007, 7.095, 6.021], [0.0, 5.676, 6.021], [6.021, 1.419, 6.021], [0.0, 0.0, 6.021], [6.021, 7.095, 6.021], [3.974, 9.926, 7.991], [4.034, 4.221, 7.994], [7.998, 9.846, 7.991], [5.941, 8.522, 7.994], [0.026, 4.319, 8.138], [6.078, 2.852, 8.023], [2.02, 2.845, 8.02], [2.004, 8.48, 8.063], [3.922, 5.691, 9.929], [4.141, 11.303, 9.979], [0.087, 11.217, 9.98], [7.921, 6.016, 9.966], [2.071, 1.262, 9.935], [6.144, 1.347, 9.98], [5.787, 7.246, 10.056], [2.036, 7.227, 10.195], [3.612, 3.93, 11.705], [1.696, 2.381, 12.081], [5.786, 2.489, 12.121], [0.332, 9.981, 12.186], [4.584, 10.267, 12.217], [7.455, 6.014, 12.408], [2.26, 8.098, 12.689], [5.402, 7.704, 12.691], [2.488, 11.36, 13.063], [7.727, 0.934, 13.12], [5.145, 4.907, 13.184], [7.859, 3.772, 13.191], [6.509, 9.95, 13.834], [7.827, 8.084, 13.848], [2.44, 4.322, 13.891], [3.823, 2.354, 13.873], [5.114, 0.605, 13.927], [1.199, 6.06, 14.047], [3.813, 9.431, 14.456], [1.061, 1.85, 14.493], [1.221, 10.461, 14.489], [3.85, 6.627, 14.495], [6.533, 2.888, 14.546], [6.475, 5.686, 14.673], [5.822, 8.051, 15.314], [1.824, 8.095, 15.318], [3.115, 0.486, 15.369], [4.493, 4.264, 15.393], [7.152, 0.463, 15.39], [0.475, 4.224, 15.471], [5.112, 10.389, 16.064], [2.521, 5.72, 16.114], [2.508, 2.859, 16.138], [7.803, 9.449, 16.142], [5.125, 1.885, 16.157], [7.878, 6.651, 16.191], [7.819, 2.356, 16.933], [2.476, 9.938, 16.883], [5.171, 6.174, 16.914], [1.134, 0.476, 16.905], [3.822, 8.06, 16.887], [6.487, 4.279, 16.945], [1.153, 4.752, 17.752], [3.832, 0.964, 17.691], [6.515, 8.544, 17.667], [3.799, 3.78, 17.707], [6.482, 11.358, 17.711], [1.142, 7.576, 17.687], [5.824, 2.383, 18.482], [0.482, 9.943, 18.46], [3.16, 6.17, 18.469], [1.808, 2.366, 18.469], [4.487, 9.944, 18.446], [7.163, 6.172, 18.488], [7.825, 0.95, 19.232], [2.503, 8.54, 19.242], [5.166, 4.75, 19.26], [7.838, 3.798, 19.254], [2.47, 11.351, 19.241], [5.144, 7.576, 19.244], [5.154, 0.48, 20.023], [7.841, 8.059, 20.025], [2.482, 4.269, 20.035], [6.493, 9.948, 20.019], [1.152, 6.165, 20.035], [3.815, 2.378, 20.031], [6.496, 2.856, 20.821], [1.16, 10.429, 20.794], [3.834, 6.642, 20.804], [1.139, 1.904, 20.818], [3.813, 9.468, 20.794], [6.482, 5.677, 20.81], [3.149, 0.481, 21.581], [5.824, 8.055, 21.574], [0.474, 4.273, 21.602], [7.169, 0.49, 21.578], [1.83, 8.062, 21.581], [4.482, 4.268, 21.597], [5.178, 10.434, 22.361], [7.861, 6.658, 22.343], [2.482, 2.849, 22.359], [5.135, 1.892, 22.356], [7.827, 9.465, 22.339], [2.47, 5.677, 22.38], [2.495, 9.949, 23.131], [5.142, 6.163, 23.135], [7.83, 2.373, 23.142], [3.826, 8.06, 23.142], [6.487, 4.258, 23.133], [1.144, 0.492, 23.134]]}, "structure_relaxed_in_r2scan": {"lattice_angstrom": [[8.028, 0.0, 0.0], [0.0, 11.353, 0.0], [2.989, -4.18, 40.245]], "species": ["Cr", "Cr", "Cr", "Cr", "Cr", "Cr", "Si", "Si", "Si", "Si", "Si", "Si", "Cr", "Cr", "Cr", "Cr", "Cr", "Cr", "Cr", "Cr", "Cr", "Cr", "Cr", "Cr", "Cr", "Cr", "Cr", "Cr", "Cr", "Cr", "As", "As", "Al", "Al", "Al", "Al", "As", "As", "As", "As", "As", "Al", "Al", "As", "Al", "Al", "Al", "Al", "Al", "Al", "As", "As", "As", "As", "Al", "As", "Al", "As", "Al", "As", "Al", "As", "Al", "As", "Al", "As", "Al", "As", "Al", "As", "Al", "As", "Al", "As", "Al", "As", "Al", "As", "Al", "As", "Al", "As", "Al", "As", "Al", "As", "Al", "As", "Al", "As", "Al", "As", "Al", "As", "Al", "As", "Al", "As", "Al", "As", "Al", "As", "Al", "As", "Al", "As", "Al", "As", "Al", "As", "As", "As", "As", "Al", "As", "Al", "Al", "Al", "Al", "Al", "Al", "Al", "As", "As", "As", "As", "As", "Al", "Al", "As", "As", "As", "Al", "Al", "Cr", "Cr", "Cr", "Cr", "Cr", "Cr", "Cr", "Cr", "Cr", "Cr", "Cr", "Cr", "Cr", "Cr", "Cr", "Cr", "Si", "Si", "Si", "Si", "Si", "Si", "Cr", "Cr", "Cr", "Cr", "Cr", "Cr", "Cr", "Cr", "Cr", "Cr", "Cr", "Cr", "Cr", "Cr", "Cr", "Cr", "Cr", "Cr", "Si", "Si", "Si", "Si", "Si", "Si", "Cr", "Cr", "Cr", "Cr", "Cr", "Cr", "Cr", "Cr", "Cr", "Cr", "Cr", "Cr", "Cr", "Cr", "Cr", "Cr", "Cr", "Cr", "Si", "Si", "Si", "Si", "Si", "Si", "Cr", "Cr", "Cr", "Cr", "Cr", "Cr", "Cr", "Cr", "Cr", "Cr", "Cr", "Cr"], "cartesian_positions_angstrom": [[3.522, 1.367, -16.362], [3.487, 4.176, -16.361], [6.186, 0.392, -16.351], [0.848, 5.143, -16.35], [6.211, 8.938, -16.326], [0.826, 7.975, -16.333], [4.173, 10.338, -15.611], [2.834, 6.568, -15.612], [5.538, 2.77, -15.605], [6.844, 6.561, -15.591], [1.498, 2.767, -15.573], [0.174, 10.337, -15.501], [7.453, 4.142, -14.779], [2.167, 0.404, -14.766], [2.229, 8.961, -14.722], [4.901, 5.199, -14.782], [7.588, 1.384, -14.743], [4.804, 7.944, -14.741], [4.827, 0.887, -14.16], [3.541, 2.816, -14.131], [0.812, 6.509, -14.136], [2.179, 4.659, -14.092], [6.132, 10.335, -14.04], [7.527, 8.395, -14.031], [3.516, 6.873, -13.381], [0.902, 10.883, -13.189], [3.584, 9.891, -13.292], [6.109, 3.288, -13.316], [0.793, 2.35, -13.294], [6.224, 6.024, -13.312], [0.173, 4.642, -12.409], [4.15, 4.598, -12.402], [2.934, 1.093, -12.393], [6.719, 0.957, -12.398], [1.489, 8.183, -12.333], [5.356, 8.268, -12.243], [7.246, 9.737, -11.849], [2.546, 10.182, -11.218], [1.95, 7.058, -10.104], [5.926, 7.026, -10.098], [2.04, 1.757, -10.043], [7.99, 5.65, -10.114], [3.944, 5.598, -10.097], [6.085, 1.386, -10.035], [8.271, 11.398, -10.08], [3.961, 11.572, -9.682], [2.006, 8.477, -8.061], [6.073, 8.482, -8.075], [2.039, 2.95, -7.948], [6.068, 2.833, -8.047], [-0.006, 4.292, -8.051], [4.065, 4.27, -8.028], [0.046, 9.939, -8.073], [4.039, 9.868, -7.954], [0.0, 0.0, -6.021], [6.021, 7.095, -6.021], [0.0, 5.676, -6.021], [6.021, 1.419, -6.021], [4.014, 0.0, -6.021], [2.007, 7.095, -6.021], [4.014, 5.676, -6.021], [2.007, 1.419, -6.021], [2.007, 2.838, -4.014], [0.0, 9.934, -4.014], [2.007, 8.514, -4.014], [0.0, 4.257, -4.014], [6.021, 2.838, -4.014], [4.014, 9.934, -4.014], [6.021, 8.514, -4.014], [4.014, 4.257, -4.014], [4.014, 5.676, -2.007], [2.007, 1.419, -2.007], [4.014, 0.0, -2.007], [2.007, 7.095, -2.007], [8.028, 5.676, -2.007], [6.021, 1.419, -2.007], [8.028, 0.0, -2.007], [6.021, 7.095, -2.007], [6.021, 8.514, 0.0], [4.014, 4.257, 0.0], [6.021, 2.838, 0.0], [4.014, 9.934, 0.0], [2.007, 8.514, 0.0], [0.0, 4.257, 0.0], [2.007, 2.838, 0.0], [0.0, 9.934, 0.0], [0.0, 0.0, 2.007], [6.021, 7.095, 2.007], [0.0, 5.676, 2.007], [6.021, 1.419, 2.007], [4.014, 0.0, 2.007], [2.007, 7.095, 2.007], [4.014, 5.676, 2.007], [2.007, 1.419, 2.007], [2.007, 2.838, 4.014], [0.0, 9.934, 4.014], [2.007, 8.514, 4.014], [0.0, 4.257, 4.014], [6.021, 2.838, 4.014], [4.014, 9.934, 4.014], [6.021, 8.514, 4.014], [4.014, 4.257, 4.014], [4.014, 5.676, 6.021], [2.007, 1.419, 6.021], [4.014, 0.0, 6.021], [2.007, 7.095, 6.021], [0.0, 5.676, 6.021], [6.021, 1.419, 6.021], [0.0, 0.0, 6.021], [6.021, 7.095, 6.021], [3.961, 9.933, 7.985], [4.02, 4.228, 8.0], [7.993, 9.846, 7.98], [5.929, 8.528, 7.997], [0.018, 4.331, 8.142], [6.066, 2.858, 8.022], [2.009, 2.836, 8.039], [2.002, 8.478, 8.067], [3.92, 5.696, 9.947], [4.112, 11.297, 9.99], [0.049, 11.21, 9.98], [7.912, 6.058, 9.966], [2.037, 1.26, 9.955], [6.101, 1.341, 9.952], [5.772, 7.274, 10.062], [2.036, 7.245, 10.2], [3.628, 3.9, 11.695], [1.684, 2.408, 12.098], [5.843, 2.47, 12.114], [0.379, 10.004, 12.187], [4.59, 10.284, 12.231], [7.466, 5.979, 12.402], [2.271, 8.074, 12.707], [5.418, 7.692, 12.698], [2.48, 11.389, 13.077], [7.757, 0.945, 13.158], [5.197, 4.826, 13.197], [7.831, 3.752, 13.208], [6.536, 9.937, 13.849], [7.828, 8.096, 13.85], [2.456, 4.315, 13.891], [3.835, 2.36, 13.882], [5.13, 0.622, 13.927], [1.194, 6.057, 14.065], [3.832, 9.417, 14.45], [1.075, 1.865, 14.527], [1.234, 10.46, 14.513], [3.826, 6.658, 14.514], [6.541, 2.872, 14.591], [6.472, 5.696, 14.688], [5.807, 8.038, 15.326], [1.848, 8.104, 15.332], [3.14, 0.467, 15.36], [4.487, 4.286, 15.39], [7.157, 0.45, 15.406], [0.487, 4.23, 15.46], [5.122, 10.381, 16.078], [2.522, 5.729, 16.131], [2.507, 2.861, 16.125], [7.814, 9.437, 16.13], [5.136, 1.888, 16.155], [7.888, 6.648, 16.18], [7.825, 2.361, 16.916], [2.481, 9.938, 16.887], [5.178, 6.175, 16.922], [1.152, 0.474, 16.892], [3.829, 8.043, 16.895], [6.495, 4.272, 16.932], [1.172, 4.752, 17.736], [3.841, 0.968, 17.687], [6.526, 8.544, 17.671], [3.804, 3.779, 17.698], [6.484, 11.353, 17.708], [1.149, 7.572, 17.696], [5.835, 2.38, 18.476], [0.481, 9.952, 18.455], [3.169, 6.161, 18.474], [1.812, 2.365, 18.46], [4.492, 9.94, 18.438], [7.17, 6.16, 18.485], [7.835, 0.954, 19.238], [2.502, 8.536, 19.244], [5.177, 4.746, 19.259], [7.847, 3.795, 19.248], [2.478, 11.357, 19.239], [5.147, 7.573, 19.248], [5.158, 0.478, 20.012], [7.841, 8.056, 20.007], [2.492, 4.27, 20.027], [6.5, 9.942, 20.014], [1.156, 6.165, 20.034], [3.822, 2.372, 20.02], [6.509, 2.852, 20.8], [1.159, 10.42, 20.78], [3.839, 6.641, 20.794], [1.149, 1.901, 20.797], [3.812, 9.464, 20.778], [6.489, 5.678, 20.8], [3.15, 0.479, 21.573], [5.823, 8.045, 21.571], [0.483, 4.273, 21.585], [7.175, 0.487, 21.567], [1.828, 8.055, 21.572], [4.496, 4.27, 21.582], [5.181, 10.429, 22.346], [7.863, 6.655, 22.348], [2.505, 2.862, 22.34], [5.144, 1.89, 22.338], [7.821, 9.459, 22.328], [2.472, 5.674, 22.383], [2.496, 9.936, 23.125], [5.145, 6.161, 23.137], [7.842, 2.382, 23.128], [3.82, 8.042, 23.146], [6.502, 4.276, 23.139], [1.151, 0.483, 23.128]]}}, {"contact_face": "(100)", "contact_strains_percent": [0.2, -5.5], "area_angstrom2": 113.9, "formula": "Al67As65Cr120Si42", "electron_barrier_eV": 0.7, "hole_barrier_eV": 1.29, "interface_energy_J_per_m2": 2.36, "k_mesh": [4, 2, 1], "largest_force_eV_per_angstrom": 0.116, "relaxation_settled": true, "thickest_mixed_layer_angstrom": 0.0, "contact_atoms": 162, "contact_atoms_over_3.6_angstrom_from_the_semiconductors": 116, "structure_from_the_learned_potential": {"lattice_angstrom": [[-8.028, 5.676, 0.0], [-4.014, -11.353, 0.0], [1.999, -3.788, 41.713]], "species": ["Si", "Cr", "Cr", "Cr", "Si", "Cr", "Cr", "Si", "Cr", "Cr", "Cr", "Cr", "Cr", "Cr", "Si", "Cr", "Si", "Si", "Cr", "Cr", "Cr", "Cr", "Cr", "Cr", "Cr", "Si", "Cr", "Cr", "Cr", "Cr", "Cr", "Cr", "Si", "Cr", "Cr", "Si", "Si", "Si", "Cr", "Cr", "Si", "Cr", "Al", "Al", "Al", "As", "As", "Al", "As", "Al", "As", "As", "Al", "As", "As", "As", "Al", "As", "Al", "Al", "Al", "Al", "As", "Al", "Al", "Al", "Al", "As", "As", "Al", "As", "As", "As", "Al", "As", "Al", "As", "Al", "As", "Al", "As", "Al", "As", "Al", "As", "Al", "As", "Al", "As", "Al", "As", "Al", "As", "Al", "As", "Al", "As", "Al", "As", "Al", "As", "Al", "As", "Al", "As", "Al", "As", "Al", "As", "Al", "As", "Al", "As", "Al", "As", "Al", "As", "Al", "As", "Al", "As", "Al", "As", "Al", "As", "Al", "As", "Al", "As", "Al", "As", "Al", "As", "Al", "As", "Al", "As", "Al", "As", "Al", "As", "Al", "As", "As", "As", "As", "Al", "As", "As", "Al", "Al", "Al", "Al", "As", "Al", "Al", "Al", "Al", "As", "Al", "As", "As", "As", "Al", "As", "As", "Al", "As", "Al", "As", "As", "Al", "Al", "Al", "Cr", "Si", "Cr", "Cr", "Si", "Si", "Si", "Cr", "Cr", "Si", "Cr", "Cr", "Cr", "Cr", "Cr", "Cr", "Si", "Cr", "Cr", "Cr", "Cr", "Cr", "Cr", "Cr", "Si", "Si", "Cr", "Si", "Cr", "Cr", "Cr", "Cr", "Cr", "Cr", "Si", "Cr", "Cr", "Si", "Cr", "Cr", "Cr", "Si", "Cr", "Cr", "Cr", "Cr", "Cr", "Cr", "Cr", "Cr", "Cr", "Cr", "Cr", "Cr", "Si", "Si", "Si", "Si", "Si", "Si", "Cr", "Cr", "Cr", "Cr", "Cr", "Cr", "Cr", "Cr", "Cr", "Cr", "Cr", "Cr", "Si", "Si", "Si", "Si", "Si", "Si", "Cr", "Cr", "Cr", "Cr", "Cr", "Cr", "Cr", "Cr", "Cr", "Cr", "Cr", "Cr", "Cr", "Cr", "Cr", "Cr", "Cr", "Cr", "Cr", "Cr", "Cr", "Cr", "Cr", "Cr", "Si", "Si", "Si", "Si", "Si", "Si", "Cr", "Cr", "Cr", "Cr", "Cr", "Cr", "Cr", "Cr", "Cr", "Cr", "Cr", "Cr"], "cartesian_positions_angstrom": [[-1.866, -3.338, -16.388], [-6.386, -9.012, -16.361], [-7.414, -7.116, -16.364], [-3.378, -5.257, -16.358], [-7.891, -1.453, -16.352], [-10.405, -1.44, -16.347], [-6.397, 0.45, -16.342], [-5.897, 4.226, -16.347], [-9.4, -3.36, -16.334], [-4.395, -3.336, -16.325], [-7.394, 2.323, -16.33], [-8.41, -5.216, -16.324], [-5.378, -1.47, -16.32], [-1.381, 0.447, -16.317], [-5.885, -5.253, -16.31], [-8.402, 4.246, -16.315], [-3.898, -8.994, -16.292], [-3.878, 0.449, -16.29], [-10.928, -5.237, -15.182], [-4.936, 2.328, -15.129], [-8.885, 0.449, -15.12], [-6.86, -3.354, -15.108], [-2.876, -1.458, -15.07], [-4.87, -7.103, -14.994], [-2.884, -3.815, -14.286], [-6.941, -8.065, -14.23], [-8.903, -1.904, -14.178], [-6.857, -1.034, -14.164], [-8.918, 2.789, -14.161], [-4.952, -0.042, -14.147], [-10.861, -2.884, -14.107], [-4.856, -4.813, -14.108], [-2.78, -6.144, -14.102], [-6.909, 3.771, -14.109], [-8.957, -6.679, -14.096], [-6.95, 1.348, -14.089], [-0.92, -0.467, -14.077], [-8.893, -4.293, -14.072], [-6.919, -5.672, -14.059], [-4.918, -9.436, -14.043], [-4.829, -2.419, -14.025], [-2.906, 0.937, -14.006], [-11.004, -5.193, -12.734], [-5.052, 2.34, -12.553], [-6.627, -3.538, -12.443], [-4.359, -7.4, -12.44], [-3.692, -0.594, -12.167], [-2.4, -2.72, -12.06], [-7.724, -6.894, -11.963], [-6.277, -9.08, -11.893], [-7.829, -1.426, -11.918], [-7.99, 3.859, -11.91], [-9.916, -2.699, -11.874], [-5.969, 1.602, -10.218], [-2.098, -4.268, -10.126], [-5.958, -4.234, -10.125], [-4.05, -5.772, -10.192], [-10.037, -4.32, -10.02], [-7.971, 0.164, -10.08], [-8.059, 5.567, -10.007], [-7.947, -5.628, -9.902], [-4.081, 0.107, -9.854], [-1.971, 1.332, -9.737], [-6.004, 2.821, -8.065], [-2.045, -2.896, -8.051], [-6.036, -2.851, -8.055], [-10.02, -2.81, -8.007], [-8.015, -1.365, -8.098], [-3.988, -7.066, -8.088], [-5.974, -8.45, -7.92], [-4.038, -1.462, -8.011], [-8.034, 4.186, -8.006], [-8.019, -7.111, -7.99], [-4.014, 0.0, -6.021], [-6.021, -4.257, -6.021], [-8.028, -5.676, -6.021], [-6.021, 1.419, -6.021], [0.0, 0.0, -6.021], [-2.007, -4.257, -6.021], [-4.014, -5.676, -6.021], [-6.021, -9.934, -6.021], [-8.028, 0.0, -6.021], [-10.034, -4.257, -6.021], [-6.021, -8.514, -4.014], [-4.014, -1.419, -4.014], [-6.021, -2.838, -4.014], [-8.028, -7.095, -4.014], [-10.034, -2.838, -4.014], [-8.028, 4.257, -4.014], [-2.007, -2.838, -4.014], [-4.014, -7.095, -4.014], [-6.021, 2.838, -4.014], [-8.028, -1.419, -4.014], [-4.014, -5.676, -2.007], [-2.007, 1.419, -2.007], [-4.014, 0.0, -2.007], [-6.021, -4.257, -2.007], [-8.028, 0.0, -2.007], [-10.034, -4.257, -2.007], [0.0, 0.0, -2.007], [-2.007, -4.257, -2.007], [-8.028, -5.676, -2.007], [-6.021, 1.419, -2.007], [-2.007, -2.838, 0.0], [-4.014, -7.095, 0.0], [-6.021, -8.514, 0.0], [-4.014, -1.419, 0.0], [-6.021, 2.838, 0.0], [-8.028, -1.419, 0.0], [-10.034, -2.838, 0.0], [-8.028, 4.257, 0.0], [-6.021, -2.838, 0.0], [-8.028, -7.095, 0.0], [0.0, 0.0, 2.007], [-2.007, -4.257, 2.007], [-4.014, -5.676, 2.007], [-2.007, 1.419, 2.007], [-8.028, -5.676, 2.007], [-6.021, 1.419, 2.007], [-8.028, 0.0, 2.007], [-10.034, -4.257, 2.007], [-4.014, 0.0, 2.007], [-6.021, -4.257, 2.007], [-10.034, -2.838, 4.014], [-8.028, 4.257, 4.014], [-2.007, -2.838, 4.014], [-4.014, -7.095, 4.014], [-6.021, -2.838, 4.014], [-8.028, -7.095, 4.014], [-6.021, 2.838, 4.014], [-8.028, -1.419, 4.014], [-6.021, -8.514, 4.014], [-4.014, -1.419, 4.014], [-8.028, 0.0, 6.021], [-10.034, -4.257, 6.021], [0.0, 0.0, 6.021], [-2.007, -4.257, 6.021], [-4.014, 0.0, 6.021], [-6.021, -4.257, 6.021], [-8.028, -5.676, 6.021], [-6.021, 1.419, 6.021], [-4.014, -5.676, 6.021], [-2.007, 1.419, 6.021], [-8.024, -7.113, 7.988], [-8.041, 4.186, 8.005], [-4.042, -1.462, 8.011], [-5.978, -8.45, 7.92], [-3.992, -7.066, 8.089], [-8.019, -1.368, 8.095], [-10.025, -2.811, 8.008], [-6.04, -2.851, 8.055], [-2.05, -2.896, 8.052], [-6.012, 2.82, 8.063], [-1.977, 1.335, 9.74], [-4.092, 0.118, 9.846], [-7.957, -5.63, 9.899], [-8.07, 5.563, 10.008], [-7.98, 0.159, 10.076], [-10.049, -4.327, 10.018], [-4.057, -5.772, 10.189], [-5.966, -4.237, 10.125], [-2.107, -4.268, 10.131], [-5.983, 1.604, 10.216], [-9.917, -2.71, 11.872], [-8.003, 3.857, 11.91], [-7.836, -1.426, 11.922], [-6.288, -9.07, 11.893], [-7.738, -6.894, 11.959], [-2.416, -2.712, 12.061], [-3.707, -0.58, 12.157], [-4.364, -7.393, 12.44], [-6.632, -3.543, 12.441], [-5.054, 2.326, 12.558], [-11.014, -5.196, 12.735], [-2.915, 0.934, 14.009], [-4.838, -2.422, 14.027], [-4.926, -9.436, 14.047], [-6.929, -5.679, 14.06], [-8.903, -4.296, 14.072], [-0.931, -0.469, 14.083], [-6.958, 1.345, 14.086], [-8.966, -6.683, 14.095], [-6.916, 3.769, 14.111], [-2.788, -6.144, 14.108], [-4.865, -4.814, 14.106], [-10.87, -2.885, 14.105], [-4.958, -0.046, 14.15], [-8.927, 2.787, 14.163], [-6.866, -1.038, 14.169], [-8.912, -1.908, 14.182], [-6.951, -8.07, 14.235], [-2.891, -3.813, 14.286], [-4.879, -7.108, 15.002], [-2.883, -1.465, 15.079], [-6.869, -3.359, 15.112], [-8.89, 0.445, 15.125], [-4.944, 2.325, 15.133], [-10.935, -5.243, 15.185], [-3.903, -9.0, 16.295], [-3.885, 0.444, 16.294], [-8.409, 4.241, 16.322], [-5.891, -5.258, 16.312], [-8.416, -5.222, 16.328], [-5.386, -1.474, 16.325], [-1.388, 0.445, 16.322], [-7.402, 2.32, 16.333], [-4.403, -3.34, 16.33], [-9.407, -3.364, 16.336], [-5.904, 4.221, 16.35], [-6.403, 0.446, 16.347], [-10.412, -1.444, 16.353], [-7.898, -1.458, 16.357], [-3.387, -5.26, 16.361], [-7.422, -7.12, 16.366], [-6.392, -9.018, 16.364], [-1.873, -3.343, 16.392], [-4.901, -7.133, 17.429], [-10.926, -5.23, 17.45], [-4.893, 2.326, 17.44], [-2.894, -1.445, 17.412], [-8.908, 0.428, 17.454], [-6.899, -3.357, 17.433], [-10.924, -2.893, 18.586], [-8.917, -6.671, 18.598], [-2.895, 0.896, 18.582], [-8.91, 2.79, 18.606], [-6.902, -0.999, 18.598], [-4.902, -4.782, 18.592], [-2.892, -6.188, 18.602], [-8.912, -4.293, 18.596], [-6.904, -8.073, 18.597], [-0.89, -0.509, 18.585], [-6.904, 1.384, 18.593], [-4.891, -2.399, 18.588], [-8.91, -1.916, 18.598], [-6.904, -5.695, 18.59], [-4.894, -9.481, 18.584], [-6.904, 3.766, 18.6], [-4.891, -0.021, 18.584], [-2.892, -3.808, 18.604], [-4.899, -7.131, 19.714], [-10.922, -5.239, 19.726], [-4.898, 2.332, 19.722], [-2.889, -1.455, 19.722], [-8.911, 0.438, 19.729], [-6.903, -3.348, 19.717], [-3.896, -9.022, 20.856], [-5.903, 4.224, 20.864], [-3.895, 0.438, 20.852], [-1.888, -3.346, 20.866], [-7.908, -1.455, 20.857], [-5.901, -5.24, 20.856], [-3.398, -5.244, 20.863], [-9.421, -3.351, 20.859], [-7.413, -7.135, 20.858], [-1.392, 0.434, 20.856], [-7.412, 2.325, 20.864], [-5.403, -1.46, 20.857], [-10.414, -1.45, 20.861], [-8.407, -5.235, 20.86], [-6.399, -9.018, 20.855], [-8.406, 4.227, 20.861], [-6.399, 0.444, 20.859], [-4.392, -3.342, 20.861], [-4.896, -7.132, 21.997], [-10.921, -5.238, 22.004], [-4.899, 2.329, 21.988], [-2.89, -1.453, 21.993], [-8.91, 0.437, 21.998], [-6.903, -3.348, 21.988], [-10.924, -2.889, 23.125], [-8.917, -6.676, 23.132], [-2.896, 0.898, 23.117], [-8.916, 2.788, 23.136], [-6.904, -0.993, 23.113], [-4.896, -4.783, 23.119], [-2.885, -6.183, 23.129], [-8.914, -4.296, 23.115], [-6.905, -8.076, 23.118], [-0.884, -0.504, 23.117], [-6.91, 1.383, 23.132], [-4.898, -2.399, 23.123], [-8.913, -1.916, 23.117], [-6.902, -5.7, 23.121], [-4.897, -9.478, 23.127], [-6.901, 3.764, 23.135], [-4.897, -0.018, 23.119], [-2.885, -3.804, 23.136], [-4.894, -7.139, 24.282], [-10.923, -5.239, 24.286], [-4.907, 2.34, 24.267], [-2.887, -1.456, 24.276], [-8.916, 0.45, 24.305], [-6.903, -3.354, 24.261]]}, "structure_relaxed_in_r2scan": {"lattice_angstrom": [[-8.028, 5.676, 0.0], [-4.014, -11.353, 0.0], [2.011, -3.774, 41.781]], "species": ["Si", "Cr", "Cr", "Cr", "Si", "Cr", "Cr", "Si", "Cr", "Cr", "Cr", "Cr", "Cr", "Cr", "Si", "Cr", "Si", "Si", "Cr", "Cr", "Cr", "Cr", "Cr", "Cr", "Cr", "Si", "Cr", "Cr", "Cr", "Cr", "Cr", "Cr", "Si", "Cr", "Cr", "Si", "Si", "Si", "Cr", "Cr", "Si", "Cr", "Al", "Al", "Al", "As", "As", "Al", "As", "Al", "As", "As", "Al", "As", "As", "As", "Al", "As", "Al", "Al", "Al", "Al", "As", "Al", "Al", "Al", "Al", "As", "As", "Al", "As", "As", "As", "Al", "As", "Al", "As", "Al", "As", "Al", "As", "Al", "As", "Al", "As", "Al", "As", "Al", "As", "Al", "As", "Al", "As", "Al", "As", "Al", "As", "Al", "As", "Al", "As", "Al", "As", "Al", "As", "Al", "As", "Al", "As", "Al", "As", "Al", "As", "Al", "As", "Al", "As", "Al", "As", "Al", "As", "Al", "As", "Al", "As", "Al", "As", "Al", "As", "Al", "As", "Al", "As", "Al", "As", "Al", "As", "Al", "As", "Al", "As", "Al", "As", "As", "As", "As", "Al", "As", "As", "Al", "Al", "Al", "Al", "As", "Al", "Al", "Al", "Al", "As", "Al", "As", "As", "As", "Al", "As", "As", "Al", "As", "Al", "As", "As", "Al", "Al", "Al", "Cr", "Si", "Cr", "Cr", "Si", "Si", "Si", "Cr", "Cr", "Si", "Cr", "Cr", "Cr", "Cr", "Cr", "Cr", "Si", "Cr", "Cr", "Cr", "Cr", "Cr", "Cr", "Cr", "Si", "Si", "Cr", "Si", "Cr", "Cr", "Cr", "Cr", "Cr", "Cr", "Si", "Cr", "Cr", "Si", "Cr", "Cr", "Cr", "Si", "Cr", "Cr", "Cr", "Cr", "Cr", "Cr", "Cr", "Cr", "Cr", "Cr", "Cr", "Cr", "Si", "Si", "Si", "Si", "Si", "Si", "Cr", "Cr", "Cr", "Cr", "Cr", "Cr", "Cr", "Cr", "Cr", "Cr", "Cr", "Cr", "Si", "Si", "Si", "Si", "Si", "Si", "Cr", "Cr", "Cr", "Cr", "Cr", "Cr", "Cr", "Cr", "Cr", "Cr", "Cr", "Cr", "Cr", "Cr", "Cr", "Cr", "Cr", "Cr", "Cr", "Cr", "Cr", "Cr", "Cr", "Cr", "Si", "Si", "Si", "Si", "Si", "Si", "Cr", "Cr", "Cr", "Cr", "Cr", "Cr", "Cr", "Cr", "Cr", "Cr", "Cr", "Cr"], "cartesian_positions_angstrom": [[-1.879, -3.366, -16.432], [-6.408, -9.045, -16.394], [-7.432, -7.122, -16.386], [-3.399, -5.256, -16.39], [-7.9, -1.472, -16.397], [-10.4, -1.475, -16.372], [-6.406, 0.416, -16.375], [-5.908, 4.197, -16.374], [-9.421, -3.361, -16.372], [-4.405, -3.371, -16.389], [-7.416, 2.316, -16.365], [-8.42, -5.26, -16.351], [-5.4, -1.472, -16.363], [-1.397, 0.437, -16.368], [-5.905, -5.258, -16.306], [-8.408, 4.198, -16.371], [-3.908, -9.012, -16.335], [-3.888, 0.425, -16.317], [-10.931, -5.255, -15.215], [-4.955, 2.302, -15.138], [-8.893, 0.429, -15.15], [-6.897, -3.37, -15.137], [-2.896, -1.488, -15.156], [-4.876, -7.124, -15.081], [-2.892, -3.847, -14.311], [-6.949, -8.1, -14.256], [-8.878, -1.907, -14.193], [-6.902, -1.06, -14.176], [-8.958, 2.77, -14.17], [-4.967, -0.072, -14.147], [-10.91, -2.902, -14.095], [-4.843, -4.865, -14.082], [-2.779, -6.168, -14.118], [-6.934, 3.763, -14.119], [-8.977, -6.697, -14.093], [-6.97, 1.332, -14.095], [-0.961, -0.492, -14.145], [-8.915, -4.299, -14.102], [-6.937, -5.7, -14.031], [-4.92, -9.47, -14.107], [-4.842, -2.455, -14.075], [-2.966, 0.894, -13.97], [-11.04, -5.238, -12.733], [-5.1, 2.334, -12.551], [-6.593, -3.577, -12.447], [-4.402, -7.264, -12.414], [-3.71, -0.674, -12.103], [-2.432, -2.78, -12.088], [-7.749, -6.945, -11.934], [-6.249, -9.067, -11.906], [-7.811, -1.51, -11.876], [-7.987, 3.79, -11.874], [-9.986, -2.605, -11.859], [-5.976, 1.602, -10.189], [-2.072, -4.265, -10.113], [-5.941, -4.26, -10.102], [-4.006, -5.78, -10.161], [-10.052, -4.287, -10.036], [-7.964, 0.141, -10.089], [-8.071, 5.586, -10.053], [-7.958, -5.61, -9.909], [-4.086, 0.117, -9.857], [-1.977, 1.346, -9.737], [-6.013, 2.84, -8.066], [-2.033, -2.885, -8.06], [-6.027, -2.854, -8.063], [-10.01, -2.811, -8.01], [-8.006, -1.366, -8.085], [-3.974, -7.071, -8.056], [-5.972, -8.439, -7.929], [-4.032, -1.456, -7.999], [-8.035, 4.215, -8.019], [-8.023, -7.099, -7.988], [-4.014, 0.0, -6.021], [-6.021, -4.257, -6.021], [-8.028, -5.676, -6.021], [-6.021, 1.419, -6.021], [0.0, 0.0, -6.021], [-2.007, -4.257, -6.021], [-4.014, -5.676, -6.021], [-6.021, -9.934, -6.021], [-8.028, 0.0, -6.021], [-10.034, -4.257, -6.021], [-6.021, -8.514, -4.014], [-4.014, -1.419, -4.014], [-6.021, -2.838, -4.014], [-8.028, -7.095, -4.014], [-10.034, -2.838, -4.014], [-8.028, 4.257, -4.014], [-2.007, -2.838, -4.014], [-4.014, -7.095, -4.014], [-6.021, 2.838, -4.014], [-8.028, -1.419, -4.014], [-4.014, -5.676, -2.007], [-2.007, 1.419, -2.007], [-4.014, 0.0, -2.007], [-6.021, -4.257, -2.007], [-8.028, 0.0, -2.007], [-10.034, -4.257, -2.007], [0.0, 0.0, -2.007], [-2.007, -4.257, -2.007], [-8.028, -5.676, -2.007], [-6.021, 1.419, -2.007], [-2.007, -2.838, 0.0], [-4.014, -7.095, 0.0], [-6.021, -8.514, 0.0], [-4.014, -1.419, 0.0], [-6.021, 2.838, 0.0], [-8.028, -1.419, 0.0], [-10.034, -2.838, 0.0], [-8.028, 4.257, 0.0], [-6.021, -2.838, 0.0], [-8.028, -7.095, 0.0], [0.0, 0.0, 2.007], [-2.007, -4.257, 2.007], [-4.014, -5.676, 2.007], [-2.007, 1.419, 2.007], [-8.028, -5.676, 2.007], [-6.021, 1.419, 2.007], [-8.028, 0.0, 2.007], [-10.034, -4.257, 2.007], [-4.014, 0.0, 2.007], [-6.021, -4.257, 2.007], [-10.034, -2.838, 4.014], [-8.028, 4.257, 4.014], [-2.007, -2.838, 4.014], [-4.014, -7.095, 4.014], [-6.021, -2.838, 4.014], [-8.028, -7.095, 4.014], [-6.021, 2.838, 4.014], [-8.028, -1.419, 4.014], [-6.021, -8.514, 4.014], [-4.014, -1.419, 4.014], [-8.028, 0.0, 6.021], [-10.034, -4.257, 6.021], [0.0, 0.0, 6.021], [-2.007, -4.257, 6.021], [-4.014, 0.0, 6.021], [-6.021, -4.257, 6.021], [-8.028, -5.676, 6.021], [-6.021, 1.419, 6.021], [-4.014, -5.676, 6.021], [-2.007, 1.419, 6.021], [-8.024, -7.1, 7.985], [-8.036, 4.215, 8.016], [-4.032, -1.457, 7.996], [-5.973, -8.437, 7.925], [-3.974, -7.071, 8.054], [-8.007, -1.366, 8.082], [-10.01, -2.81, 8.007], [-6.028, -2.852, 8.059], [-2.034, -2.883, 8.056], [-6.014, 2.841, 8.062], [-1.978, 1.347, 9.729], [-4.089, 0.12, 9.85], [-7.958, -5.605, 9.9], [-8.074, 5.587, 10.047], [-7.965, 0.146, 10.082], [-10.054, -4.287, 10.031], [-4.006, -5.777, 10.156], [-5.94, -4.259, 10.094], [-2.073, -4.263, 10.106], [-5.977, 1.604, 10.184], [-9.986, -2.597, 11.846], [-7.987, 3.79, 11.863], [-7.809, -1.508, 11.864], [-6.249, -9.062, 11.895], [-7.749, -6.94, 11.923], [-2.432, -2.775, 12.077], [-3.708, -0.669, 12.095], [-4.402, -7.259, 12.402], [-6.592, -3.574, 12.434], [-5.099, 2.34, 12.54], [-11.037, -5.234, 12.719], [-2.964, 0.901, 13.959], [-4.84, -2.447, 14.058], [-4.919, -9.464, 14.094], [-6.936, -5.694, 14.017], [-8.912, -4.292, 14.087], [-0.959, -0.485, 14.132], [-6.969, 1.339, 14.08], [-8.976, -6.69, 14.08], [-6.934, 3.769, 14.107], [-2.778, -6.159, 14.103], [-4.841, -4.856, 14.068], [-10.908, -2.894, 14.082], [-4.968, -0.064, 14.136], [-8.956, 2.778, 14.158], [-6.901, -1.053, 14.161], [-8.88, -1.899, 14.18], [-6.947, -8.094, 14.243], [-2.892, -3.839, 14.299], [-4.875, -7.116, 15.066], [-2.894, -1.48, 15.142], [-6.894, -3.363, 15.122], [-8.891, 0.437, 15.136], [-4.955, 2.309, 15.124], [-10.93, -5.247, 15.202], [-3.907, -9.005, 16.321], [-3.886, 0.433, 16.304], [-8.406, 4.206, 16.359], [-5.903, -5.25, 16.291], [-8.418, -5.252, 16.336], [-5.398, -1.464, 16.349], [-1.395, 0.444, 16.355], [-7.413, 2.323, 16.35], [-4.403, -3.362, 16.373], [-9.42, -3.353, 16.356], [-5.906, 4.205, 16.36], [-6.404, 0.424, 16.362], [-10.4, -1.466, 16.356], [-7.898, -1.464, 16.382], [-3.398, -5.248, 16.376], [-7.43, -7.115, 16.372], [-6.405, -9.037, 16.38], [-1.877, -3.357, 16.418], [-4.912, -7.13, 17.402], [-10.932, -5.241, 17.437], [-4.897, 2.312, 17.423], [-2.9, -1.452, 17.421], [-8.912, 0.422, 17.448], [-6.903, -3.369, 17.421], [-10.926, -2.89, 18.608], [-8.912, -6.668, 18.614], [-2.893, 0.896, 18.611], [-8.907, 2.789, 18.632], [-6.898, -0.996, 18.624], [-4.906, -4.783, 18.612], [-2.9, -6.196, 18.613], [-8.917, -4.302, 18.608], [-6.91, -8.08, 18.612], [-0.89, -0.518, 18.613], [-6.905, 1.378, 18.614], [-4.902, -2.409, 18.614], [-8.92, -1.934, 18.619], [-6.912, -5.708, 18.6], [-4.905, -9.498, 18.608], [-6.911, 3.749, 18.62], [-4.897, -0.035, 18.605], [-2.908, -3.822, 18.628], [-4.904, -7.141, 19.741], [-10.923, -5.243, 19.753], [-4.898, 2.323, 19.747], [-2.892, -1.46, 19.751], [-8.915, 0.427, 19.758], [-6.91, -3.354, 19.74], [-3.9, -9.029, 20.885], [-5.905, 4.218, 20.883], [-3.898, 0.43, 20.884], [-1.891, -3.354, 20.889], [-7.91, -1.463, 20.882], [-5.905, -5.25, 20.875], [-3.399, -5.249, 20.883], [-9.42, -3.356, 20.878], [-7.414, -7.141, 20.881], [-1.393, 0.429, 20.885], [-7.407, 2.322, 20.891], [-5.402, -1.464, 20.88], [-10.422, -1.461, 20.881], [-8.412, -5.242, 20.883], [-6.403, -9.028, 20.879], [-8.409, 4.217, 20.89], [-6.4, 0.433, 20.88], [-4.398, -3.354, 20.885], [-4.904, -7.137, 22.019], [-10.926, -5.246, 22.026], [-4.903, 2.326, 22.016], [-2.892, -1.462, 22.019], [-8.912, 0.431, 22.018], [-6.904, -3.359, 22.008], [-10.926, -2.89, 23.154], [-8.916, -6.673, 23.156], [-2.89, 0.9, 23.152], [-8.913, 2.789, 23.158], [-6.899, -0.994, 23.135], [-4.892, -4.78, 23.142], [-2.896, -6.192, 23.151], [-8.921, -4.302, 23.151], [-6.908, -8.085, 23.155], [-0.888, -0.511, 23.155], [-6.908, 1.375, 23.157], [-4.898, -2.406, 23.154], [-8.929, -1.93, 23.137], [-6.912, -5.717, 23.146], [-4.904, -9.49, 23.166], [-6.91, 3.749, 23.159], [-4.902, -0.034, 23.149], [-2.889, -3.82, 23.162], [-4.894, -7.151, 24.344], [-10.931, -5.235, 24.364], [-4.91, 2.329, 24.33], [-2.889, -1.471, 24.346], [-8.919, 0.442, 24.348], [-6.904, -3.362, 24.317]]}}], "notes_on_the_results": {"notes": ["the search could add or remove atoms at the chemical potentials given, as if from a reservoir, and the interface energy includes what that gained; had the two crystals been their only source, with pure elements left over, the same cells would give 2.52 J/m², or less if those elements reacted in turn"]}, "run_times": ["structure search with the learned potential PET-MAD, 2 runs (216 to 294 atoms): 2,173 to 2,189 s each on 16 vCPUs (AMD EPYC).", "r²SCAN relaxation in our DFT code (216 atoms): 472 s on 16 vCPUs (AMD EPYC).", "r²SCAN single point in our DFT code (216 atoms): 461 s on 60 vCPUs (Intel Xeon).", "r²SCAN relaxation in our DFT code (294 atoms): 488 s on 60 vCPUs (AMD EPYC).", "r²SCAN single point in our DFT code (294 atoms): 300 s on 60 vCPUs (AMD EPYC)."]}